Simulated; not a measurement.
{"formula": "Cs4Au2BiP", "space_group": "Amm2", "property": "effective masses", "method": {"name": "r²SCAN+rVV10 without spin–orbit coupling or phonons, as the bare bands' conductivity masses, averaged over each edge's carriers at 300 K", "program": "The DFT code and BoltzTraP2 26.3.1", "known_error": "In our tests against HSE06 with spin–orbit coupling, r²SCAN's mean masses were 8% off for the electrons of 12 semiconductors and 13% off for the holes of nine, which were mostly too light."}, "notes": ["A carrier's mass is the harmonic mean over directions.", "The distance to the next band is the least at one k-point, among the states within 0.1 eV of the edge.", "Spin–orbit coupling on its heavy atoms can change the masses markedly.", "Coordinates of k are in the reciprocal axes of the conventional cell.", "The remaining notes are on the crystal's structure and ground state.", "With spin–orbit coupling a gap in r²SCAN+rVV10 is usually too narrow, so it needn't be nearer the real one than the gap without."], "caution": "The crystal's structure or ground state is in some doubt; see the notes after the results.", "structure": {"cell": {"a": 6.964, "b": 11.316, "c": 7.759}, "sites": [["Cs", "4d", 0, 0.1637, 0], ["Cs", "4e", 0.5, 0.1736, 0.3331], ["Au", "4c", 0.2795, 0, 0.6972], ["Bi", "2a", 0, 0, 0.4457], ["P", "2b", 0.5, 0, 0.9307]], "relaxed_in": "r²SCAN+rVV10", "starting_structure": "a calculated one from the Open Quantum Materials Database"}, "values": {"electron_mass_mₑ": 0.48, "electron_masses_by_direction_mₑ": {"along c": 0.36, "along b": 0.54, "along a": 0.59}, "electron_density_of_states_mass_mₑ": 0.77, "effective_density_of_conduction_states_at_300_K_per_cm3": 1.7e+19, "conduction_bottom_at": "zone-boundary point k = (0, 0.5, 0.5)", "distance_to_the_next_conduction_band_eV": 0.63, "hole_mass_mₑ": 1.4, "hole_masses_by_direction_mₑ": {"along b": 0.8, "along a": 1.6, "along c": 3.6}, "hole_density_of_states_mass_mₑ": 1.4, "effective_density_of_valence_states_at_300_K_per_cm3": 4.3e+19, "valence_top_at": "Γ", "distance_to_the_next_valence_band_eV": 0.75}, "ground_state": {"method": "r²SCAN+rVV10", "program": "dft", "energy_above_hull_meV_per_atom": 18, "magnetic_order": "none"}, "notes_on_the_results": {"notes": ["The remaining notes are on the crystal's structure and ground state.", "Spin–orbit coupling narrows the gap in r²SCAN+rVV10 little, if at all. In our tests on such compounds of Pb, Bi or Po, that gap was typically 20 to 30% narrower than HSE06's, which may itself be too wide."]}, "run_times": {"this_property": ["r²SCAN+rVV10 single point with band energies (8 atoms, 36 k-points, bands at 39 k-points): 22 s on 4 vCPUs (Intel Xeon).", "r²SCAN+rVV10 single point with band energies, 5 runs (8 atoms, 36 k-points): from 9 s (bands at 233 k-points) to 29 s (bands at 320 k-points) on 16 vCPUs, summing to 93 s.", "BoltzTraP2, band interpolation and Boltzmann transport (8 atoms, 6 bands, 581 irreducible k-points): 11 s on 4 vCPUs (AMD EPYC).", "Together these used 27 vCPU-minutes."]}}